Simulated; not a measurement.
{"formula": "Hf5Ge2.25Sn0.75", "space_group": "P6_3/mcm", "property": "random alloy", "of": {"alloy": "Hf5(Ge1-xSnx)3", "x": 0.25}, "method": {"name": "r²SCAN on a special quasirandom cell of 64 atoms, at 0 K and without the entropy of mixing", "program": "The DFT code, and icet 4.0 for the arrangement", "known_error": "We have no test on such alloys, and in our tests on eight alloys of two metals, the mixing energy missed the measured or fitted one by 17 meV per atom on average, and by 48 in Cu–Au."}, "notes": ["Neither end member was found to have moments, and the cell was calculated without spin.", "The distances are means over each shared site's 11 nearest atoms.", "r²SCAN puts grey tin, the reference for Sn, about 0.1 eV per atom too far below white tin, the metal (against the real difference in Mehl et al., arXiv:2010.07168). So a metal's formation energy can be about 0.1 eV too high for each Sn atom, as our fit to measured intermetallics also finds, with a wide scatter. That changes its energy above the hull only where elemental Sn is a competing phase."], "structure": {"cell": {"a": 8.076, "c": 5.578}, "sites": [["Hf", "4d", "1/3", "2/3", 0], ["Hf", "6g", 0.2512, 0, 0.25], [{"Ge": 0.75, "Sn": 0.25}, "6g", 0.6103, 0, 0.25]], "relaxed_in": "r²SCAN", "starting_structure": "one between the relaxed Hf5Ge3 and Hf5Sn3, both begun in the structure of Hf5Ge3, which is a calculated one from the Materials Project"}, "values": {"mixing_energy_meV_per_atom": 17.4, "interaction_parameter_eV_per_shared_site": 0.247, "formation_energy_eV_per_atom": -0.643, "density_g_per_cm3": 12.07, "volume_Å3_per_atom": 19.69, "volume_above_vegards_law_percent": 0.2, "mean_nearest_neighbour_distances_Å": {"Hf–Ge": 2.86, "Hf–Sn": 2.94, "Ge–Ge": 3.33, "Ge–Sn": 3.29, "Sn–Sn": 3.29}}, "ground_state": {"method": "r²SCAN", "program": "dft", "energy_above_hull_meV_per_atom": 43}, "notes_on_the_results": {"notes": ["Among measured and predicted phases the hull is of Hf2Ge (I4/mcm), Hf5Sn3Ge (P6_3/mcm) and Hf3Ge2 (P4/mbm), and lies 26 meV per atom below the end members in this structure, from which the mixing energy is taken.", "The mixing energy takes the end members on the cell's own k-points, and would be 17.5 meV per atom with them on their usual meshes. In our tests on small cells of metals, the k-points left errors of up to 4 meV per atom in the mixing energy.", "The structure is the supercell's average, in Hf5Ge3's symmetry, and the atoms lie up to 0.16 Å from its sites. A learned potential took the relaxation's first steps, and DFT finished it.", "The formation energy is relative to hcp Hf, diamond Ge and grey Sn."]}, "run_times": {"this_property": ["r²SCAN single point, 11 runs (16 atoms): from 15 s (200 k-points, light settings) to 2.1 min (175 k-points, spin-polarised, light settings) on 4 vCPUs, summing to 9.3 min.", "r²SCAN single point (32 atoms, 100 k-points, spin-polarised, light settings): 88 s on 16 vCPUs (AMD EPYC).", "r²SCAN single point (32 atoms, 126 k-points, spin-polarised, light settings): 5 s on one H100 GPU.", "r²SCAN relaxation (16 atoms, 175 k-points, 5 steps): 28 s on 4 vCPUs (AMD EPYC).", "r²SCAN single point with band energies (16 atoms, 175 k-points, bands at 96 k-points): 55 s on 4 vCPUs (Intel Xeon 6975P-C).", "r²SCAN single point with density of states (16 atoms, 96 k-points, 768-point k-mesh for the density of states): 43 s on 4 vCPUs (Intel Xeon 6975P-C).", "r²SCAN+SOC single point with density of states (16 atoms, 96 k-points, 768-point k-mesh for the density of states): 2.4 min on 4 vCPUs (AMD EPYC 9R45).", "The learned potential PET-MAD, first guess at the structure, which DFT may not use (16 atoms): 13 s on 4 vCPUs (AMD EPYC).", "r²SCAN single point, 7 runs (16 atoms): from 31 s (150 k-points, light settings) to 3.0 min (300 k-points) on 4 vCPUs (Intel Xeon), summing to 9.6 min.", "r²SCAN single point (64 atoms, 75 k-points): 12 min on 16 vCPUs (Intel Xeon).", "r²SCAN relaxation, 2 runs (4 steps): 16 s (16 atoms, 175 k-points) and 13 min (64 atoms, 40 k-points) on 16 vCPUs (Intel Xeon).", "r²SCAN single point with band energies (16 atoms, 175 k-points, bands at 78 k-points): 29 s on 16 vCPUs (Intel Xeon).", "The learned potential PET-MAD, relaxations of the shaken end members, with the choice of their supercell, 2 runs: 36 s (64 atoms) and 40 s (80 atoms) on 4 vCPUs (AMD EPYC).", "HSE06 single point with band energies, 2 runs (16 atoms, 80 k-points, bands at 7 k-points): 2.0 to 2.6 min each on 32 vCPUs (Intel Xeon).", "icet and the learned potential PET-MAD, search for a special quasirandom structure, and its relaxation to start DFT from (64 atoms): 39 s on 4 vCPUs (AMD EPYC).", "Together these used 11 vCPU-hours and 5 s of an H100.", "Of these, the runs added for a random alloy's supercell (methods run: r²SCAN, a learned potential, HSE06) used 11 vCPU-hours and 5 s of an H100.", "A calculation may also rest on runs that weren't added for it.", "Its runs, timed or not, include those on its pure end members."]}}